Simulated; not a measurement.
{"material": "In(101) on LiGaO₂(010) (β-NaFeO₂ structure)", "family": "metal films on oxides and halides", "design": {"metal": "In(101)", "substrate": "LiGaO2(010)"}, "interface": "In(101) on LiGaO₂(010) (β-NaFeO₂ structure)", "metal_structure": "body-centred tetragonal", "model": "A clean film on a clean face, at 0 K. It is strained to a common cell with at least six of its atoms to a layer, and never to a smaller one or a multiple of that, even where the two lattices match, so it usually meets the face at many different sites. The work of adhesion is the work to part them, or twice the metal's surface energy if that is less. The contact angle follows from it by the Young–Dupré equation.", "method": "r²SCAN+rVV10 with PAW at 450 eV, in the DFT code. The learned potential PET-MAD searched for the face's reconstruction and the film's placing, and DFT relaxed the lowest that it found, with the ceramic's lower half held and the film's outer layers rigid. There is no dipole correction. Each material's crystal and surface energy, and an insulator's band edges, were calculated once beforehand, and aren't among this design's timed runs.", "check_against_measurements": {"summary": "The work of adhesion was compared with published wetting, mostly read at second hand (Harding 1970, Ogino 1973, Li 1992, Gladkikh 2015, and others). Nearly all is of liquid drops, whose works were divided by 0.78, the median ratio of the liquids' measured tensions to the calculated surface energies. On 46 pairs, changes were 0.73 J/m² off, against 0.84 for predicting none, but changes of substrate alone were no better than predicting none, and Fe, Co and Ni on silica came out about 1 J/m² too low. So the least change is supported only for a change of metal. A single contact angle, fitted to all pairs, does better, at 0.60. Pairs that reacted in the laboratory were left out, though some are allowed here, such as Ti on MgO. The angle was not scored, and the height and the barrier are unchecked. Three pairs that were found later, on Y₂O₃ and BaTiO₃, were missed by 0.4 to 0.6 J/m², and leave those figures nearly as they are. Only 16 of the listed crystals were compared, so the rest are unchecked, as are films of Sb, Bi and compounds.", "properties": {"work of adhesion": {"bar": "missed, with an error in a change of 0.73 J/m² where at most 0.45 was allowed, and 73% of signs right where 80% were needed", "least_change_taken_as_resolved": "0.8 J/m²"}}, "failed": {"a work of adhesion's change between two substrates": "an error in a change of 0.68 J/m², against a bar of 0.45 and 0.60 for predicting no change"}}, "known_limit": "The work to part is the strained film's, while the metal's surface energy is the unstrained one. The contact angle, the cap on the work of adhesion and any interface energy therefore mix the two, and may be biased where the strain changes the film's area by over 5%, as it does in this cell. The size of that bias wasn't calculated.", "work_of_adhesion_J_per_m2": 0.96, "work_to_part_J_per_m2": 0.96, "work_to_part_before_sides_relax_J_per_m2": 1.6, "work_to_part_by_PET_MAD_J_per_m2": 0.7, "given_back_as_sides_relax_J_per_m2": {"film": 0.14, "ceramic": 0.5}, "contact_angle_degrees": 30, "metal_surface_energy_J_per_m2": 0.52, "ceramic_surface_energy_mean_of_both_faces_J_per_m2": 1.57, "first_layer_above_highest_ceramic_atom_angstrom": 2.3, "first_layer_to_nearest_ceramic_atom": {"In–O": {"least_angstrom": 2.21, "mean_angstrom": 2.78, "film_atoms": 6, "film_atoms_near_the_least": 3, "near_means_within_angstrom": 0.35}, "In–Ga": {"least_angstrom": 2.69, "mean_angstrom": 3.16, "film_atoms": 6, "film_atoms_near_the_least": 2, "near_means_within_angstrom": 0.35}, "In–Li": {"least_angstrom": 2.91, "mean_angstrom": 3.46, "film_atoms": 6, "film_atoms_near_the_least": 2, "near_means_within_angstrom": 0.35}}, "in_the_top_angstrom_of_a_cell_of_the_bare_face": "2 O, 1 Li and 1 Ga", "area_angstrom2": 53.6, "film_principal_strains": [0.0002, -0.06], "angle_as_laid_between_film_shortest_in_plane_bond_and_face_shortest_repeat_degrees": 58.3, "k_mesh": [5, 3, 1], "electron_barrier_with_HSE06_edges_eV": 1.45, "ceramic_HSE06_gap_on_its_mesh_eV": 5.12, "barrier_range_over_the_middle_atoms_eV": 0.17, "barrier_definition": "The bulk's HSE06 conduction edge, lined up on the electrostatic potential at the slab's middle atoms, less the slab's r²SCAN+rVV10 Fermi level. The range is the span of those atoms' line-ups. That span is between single sites of a thin, relaxed slab, and isn't the mean's error. In 173 test designs the innermost atoms alone moved the mean by at most about 0.25 eV.", "bulk_HSE06_and_r2SCAN_edges_seconds_on_16_CPUs": 58, "crystals": ["LiGaO₂ is indexed in Pna21, with a = 5.373 Å, b = 6.331 Å, c = 4.986 Å, as DFT relaxed it. It started from the Crystallography Open Database's entry 1526802, which PET-MAD relaxed first."], "structure_relaxed_by_PET_MAD": {"cell_angstrom": [[0.0, 5.373, 0.0], [-9.973, 0.0, 0.0], [0.0, 0.0, 33.197]], "elements": ["O", "O", "Ga", "Ga", "Li", "Li", "O", "O", "O", "O", "Li", "Li", "Ga", "Ga", "O", "O", "O", "O", "Ga", "Ga", "Li", "Li", "O", "O", "O", "O", "Li", "Li", "Ga", "Ga", "O", "O", "O", "O", "Ga", "Ga", "Li", "Li", "O", "O", "O", "O", "Li", "Li", "Ga", "Ga", "O", "O", "O", "O", "Ga", "Ga", "Li", "Li", "O", "O", "O", "O", "Li", "Li", "Ga", "Ga", "O", "O", "In", "In", "In", "In", "In", "In", "In", "In", "In", "In", "In", "In", "In", "In", "In", "In", "In", "In", "In", "In", "In", "In", "In", "In"], "positions_angstrom": [[-4.338, 4.988, 5.5], [-9.324, 4.988, 5.5], [-5.042, 3.453, 5.855], [-0.056, 3.453, 5.855], [-2.515, 4.929, 5.558], [-7.501, 4.929, 5.558], [-1.803, 3.11, 5.654], [-6.789, 3.11, 5.654], [-4.309, 2.325, 7.083], [-9.296, 2.325, 7.083], [-4.926, 0.525, 7.061], [-9.912, 0.525, 7.061], [-2.461, 2.236, 7.132], [-7.447, 2.236, 7.132], [-1.905, 0.49, 7.204], [-6.891, 0.49, 7.204], [-1.908, 3.174, 8.642], [-6.894, 3.174, 8.642], [-2.466, 4.931, 8.702], [-7.452, 4.931, 8.702], [-4.935, 3.132, 8.771], [-9.921, 3.132, 8.771], [-4.318, 5.002, 8.779], [-9.304, 5.002, 8.779], [-1.822, 0.38, 10.229], [-6.808, 0.38, 10.229], [-2.443, 2.248, 10.294], [-7.429, 2.248, 10.294], [-4.957, 0.447, 10.305], [-9.943, 0.447, 10.305], [-4.407, 2.203, 10.372], [-9.393, 2.203, 10.372], [-4.404, 4.895, 11.824], [-9.408, 4.895, 11.826], [-4.955, 3.136, 11.878], [-9.932, 3.13, 11.881], [-2.439, 4.926, 11.876], [-7.437, 4.936, 11.862], [-1.815, 3.057, 11.956], [-6.806, 3.08, 11.958], [-4.326, 2.319, 13.425], [-9.294, 2.309, 13.415], [-4.929, 0.435, 13.487], [-9.932, 0.44, 13.478], [-2.48, 2.231, 13.451], [-7.44, 2.246, 13.467], [-1.944, 0.47, 13.598], [-6.89, 0.486, 13.51], [-1.91, 3.157, 14.96], [-6.896, 3.176, 14.994], [-2.481, 4.892, 15.086], [-7.417, 4.939, 15.016], [-4.923, 3.103, 15.19], [-9.933, 3.124, 15.095], [-4.318, 4.979, 15.269], [-9.273, 4.975, 15.152], [-1.73, 0.287, 16.626], [-6.831, 0.505, 16.488], [-2.385, 2.104, 16.413], [-7.592, 2.239, 16.492], [-5.001, 0.484, 16.764], [0.165, 0.4, 16.716], [-4.232, 2.163, 16.814], [-9.496, 2.219, 16.766], [-5.276, 5.193, 19.433], [-7.018, 7.903, 19.72], [-8.401, 5.225, 19.037], [-10.152, 8.093, 18.805], [-12.105, 5.176, 18.829], [-3.852, 7.944, 18.927], [-6.049, 8.376, 22.446], [-7.815, 5.672, 22.16], [-9.49, 8.379, 22.18], [-11.047, 5.712, 21.641], [-12.694, 8.357, 22.23], [-4.335, 5.686, 22.203], [-4.533, 9.281, 24.998], [-6.195, 6.594, 24.998], [-7.857, 9.281, 24.998], [-9.519, 6.594, 24.998], [-11.181, 9.281, 24.998], [-12.843, 6.594, 24.998], [-6.356, 4.716, 27.698], [-8.018, 7.403, 27.698], [-9.681, 4.716, 27.698], [-11.343, 7.403, 27.698], [-13.005, 4.716, 27.698], [-4.694, 7.403, 27.698]]}, "structure_relaxed_by_DFT": {"cell_angstrom": [[0.0, 5.373, 0.0], [-9.973, 0.0, 0.0], [0.0, 0.0, 33.197]], "elements": ["O", "O", "Ga", "Ga", "Li", "Li", "O", "O", "O", "O", "Li", "Li", "Ga", "Ga", "O", "O", "O", "O", "Ga", "Ga", "Li", "Li", "O", "O", "O", "O", "Li", "Li", "Ga", "Ga", "O", "O", "O", "O", "Ga", "Ga", "Li", "Li", "O", "O", "O", "O", "Li", "Li", "Ga", "Ga", "O", "O", "O", "O", "Ga", "Ga", "Li", "Li", "O", "O", "O", "O", "Li", "Li", "Ga", "Ga", "O", "O", "In", "In", "In", "In", "In", "In", "In", "In", "In", "In", "In", "In", "In", "In", "In", "In", "In", "In", "In", "In", "In", "In", "In", "In"], "positions_angstrom": [[-4.338, 4.988, 5.5], [-9.324, 4.988, 5.5], [-5.042, 3.453, 5.855], [-0.056, 3.453, 5.855], [-2.515, 4.929, 5.558], [-7.501, 4.929, 5.558], [-1.803, 3.11, 5.654], [-6.789, 3.11, 5.654], [-4.309, 2.325, 7.083], [-9.296, 2.325, 7.083], [-4.926, 0.525, 7.061], [-9.912, 0.525, 7.061], [-2.461, 2.236, 7.132], [-7.447, 2.236, 7.132], [-1.905, 0.49, 7.204], [-6.891, 0.49, 7.204], [-1.908, 3.174, 8.642], [-6.894, 3.174, 8.642], [-2.466, 4.931, 8.702], [-7.452, 4.931, 8.702], [-4.935, 3.132, 8.771], [-9.921, 3.132, 8.771], [-4.318, 5.002, 8.779], [-9.304, 5.002, 8.779], [-1.822, 0.38, 10.229], [-6.808, 0.38, 10.229], [-2.443, 2.248, 10.294], [-7.429, 2.248, 10.294], [-4.957, 0.447, 10.305], [-9.943, 0.447, 10.305], [-4.407, 2.203, 10.372], [-9.393, 2.203, 10.372], [-4.388, 4.898, 11.81], [-9.399, 4.898, 11.815], [-4.949, 3.145, 11.878], [-9.932, 3.136, 11.881], [-2.43, 4.934, 11.894], [-7.431, 4.95, 11.872], [-1.812, 3.059, 11.935], [-6.8, 3.093, 11.937], [-4.316, 2.331, 13.411], [-9.275, 2.32, 13.399], [-4.908, 0.449, 13.488], [-9.92, 0.459, 13.48], [-2.471, 2.24, 13.446], [-7.422, 2.265, 13.459], [-1.922, 0.488, 13.581], [-6.866, 0.511, 13.487], [-1.873, 3.183, 14.919], [-6.872, 3.21, 14.966], [-2.46, 4.911, 15.083], [-7.402, 4.971, 15.001], [-4.889, 3.138, 15.182], [-9.913, 3.163, 15.057], [-4.299, 5.014, 15.212], [-9.254, 5.011, 15.113], [-1.708, 0.291, 16.612], [-6.806, 0.55, 16.463], [-2.287, 2.13, 16.395], [-7.582, 2.293, 16.468], [-4.947, 0.527, 16.726], [0.176, 0.425, 16.699], [-4.151, 2.202, 16.748], [-9.498, 2.259, 16.707], [-5.039, 5.167, 19.313], [-6.882, 7.947, 19.581], [-8.048, 5.288, 18.775], [-10.023, 8.169, 18.784], [-11.925, 5.306, 18.95], [-3.726, 7.945, 18.886], [-6.293, 8.25, 22.385], [-8.048, 5.492, 22.006], [-9.683, 8.188, 21.962], [-11.311, 5.494, 22.086], [-12.98, 8.214, 22.102], [-4.662, 5.567, 22.143], [-4.573, 9.199, 24.872], [-6.235, 6.512, 24.872], [-7.897, 9.199, 24.872], [-9.56, 6.512, 24.872], [-11.222, 9.199, 24.872], [-12.884, 6.512, 24.872], [-6.397, 4.634, 27.572], [-8.059, 7.321, 27.572], [-9.721, 4.634, 27.572], [-11.383, 7.321, 27.572], [-13.045, 4.634, 27.572], [-4.735, 7.321, 27.572]]}, "run_times": ["search of a film's placings with PET-MAD (88 atoms): 83 s on 16 vCPUs (AMD EPYC).", "r²SCAN+rVV10 relaxation of a slab, 5 runs (24 to 88 atoms): 21 to 325 s each on 16 vCPUs (AMD EPYC, Intel Xeon).", "r²SCAN+rVV10 levels of a slab (88 atoms): 83 s on 16 vCPUs (Intel Xeon)."]}